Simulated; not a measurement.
{"formula": "FeNiPd14", "space_group": "Amm2", "property": "band gap", "method": {"name": "HSE06, without phonons or spin–orbit coupling", "program": "dft", "known_error": "In our tests HSE06 closed several narrow gaps, of up to 0.3 eV, and an optical one of 0.75 eV. A zero can also be false where the real crystal has a lower symmetry."}, "notes": ["The remaining notes are on the crystal's structure and ground state.", "r²SCAN puts the magnetic metals Cr, Fe and Co too low in energy beside many of their compounds, so one that has been made can seem unstable, most of all where that element is among its competing phases.", "r²SCAN can give a metal moments that are too large, or that the real one lacks, and can choose the wrong order."], "structure": {"cell": {"a": 8.954, "b": 5.516, "c": 9.485}, "sites": [["Fe", "2a", 0, 0, 0], ["Ni", "2a", 0, 0, 0.4889], ["Pd", "2b", 0.5, 0, 0.3392], ["Pd", "2b", 0.5, 0, 0.8385], ["Pd", "4c", 0.2474, 0, 0.168], ["Pd", "4c", 0.2485, 0, 0.668], ["Pd", "4d", 0, 0.2492, 0.7412], ["Pd", "4e", 0.5, 0.2498, 0.0874], ["Pd", "8f", 0.2363, 0.2496, 0.9215]], "relaxed_in": "r²SCAN", "starting_structure": "a calculated one from the Alexandria database"}, "values": {"band_gap_eV": 0.0}, "ground_state": {"method": "r²SCAN", "program": "dft", "energy_above_hull_meV_per_atom": 34, "band_gap_eV": 0.0, "magnetic_order": "ferromagnetic"}, "notes_on_the_results": {"notes": ["Neither spin has a gap at the Fermi level in HSE06."]}, "run_times": {"this_property": ["HSE06 single point with band energies (16 atoms, 75 k-points, bands at 15 k-points, spin-polarised): 7.2 min on 16 vCPUs (Intel Xeon).", "HSE06 single point (16 atoms, 75 k-points, spin-polarised): 3.3 min on 16 vCPUs (Intel Xeon).", "Together these used 2.8 vCPU-hours."]}}